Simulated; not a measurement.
{"fragment": "AlCpI", "formula": "AlC5H5I", "abbreviations": {"Cp": "cyclopentadienyl, C5H5"}, "face": "γ-TiAl(110)", "about": "Part of a network of reactions for the thermal atomic layer deposition of TiAl on itself. The slab was cut from the crystal at rev-vdW-DF2's lattice (a = 2.808, c = 4.064 Å), and is 8.4 Å thick, with its lowest 57% of atoms held and Al outermost. Its indices are those of the usual four-atom cell, whose a is √2 times that one. In rev-vdW-DF2 it had the lowest surface energy, by only 1 to 3%, of 8 endings of 5 low-index faces that aren't polar, each in its smallest cell, at chemical potentials midway between those of the film's equilibria with its two neighbouring solids. In rev-vdW-DF2's tests of this slab with Cl, CO and an adatom, a finer k-mesh than the energies' moved an energy of adsorption by up to 0.02 eV (1.3%), a wider cell (where the site was the same) by 0.02 eV (1.4%), and more held layers by 0.09 eV (6.0%), where the percentages are of those energies' mean size. The film is taken to be this form of the crystal, though it may grow in another, or be amorphous. The clean slab has no moment in rev-vdW-DF2, but r²SCAN+rVV10 has a magnetic state that is 5 meV an atom lower, which isn't used.", "method": "Plane-wave PAW DFT. rev-vdW-DF2 made the structures and vibrations, from starts that learned potentials proposed, and r²SCAN+rVV10, optB88-vdW and RPBE are single points on those structures. optB88-vdW is close kin to rev-vdW-DF2, so their agreement shows little, and RPBE has no dispersion, so it binds large fragments too weakly. A star marks what is adsorbed. Each fragment is alone in its cell on a clean face, where a film that grows is crowded and rough. Energies are electronic, with no zero-point energy unless they say so. The slab is Al48Ti36, with its lowest 48 atoms held, in a cell of 1.37 nm² by 27.5 Å, with a dipole correction. Its k-mesh is 2×2 shifted for structures and 3×3 for energies, which are extrapolated from a Gaussian smearing of 0.2 eV. Each energy had a search for lower electronic states. rev-vdW-DF2's also tested for a magnet, and the other methods have spin only where it found one. Free molecules and solids were relaxed in rev-vdW-DF2 too, in cells and meshes of their own, and each method has one cutoff for them and the slab. Atoms count as bonded within 1.22 times the sum of their covalent radii plus 0.1 Å, and hollows of different stacking aren't told apart. Wavenumbers are with the slab held still, so by the reduced mass the stretch of a bond to one of its atoms is too low, by up to about half where that atom is much the lighter.", "search": "The learned potential PET-MAD relaxed 112 starts, which were made by docking it at random sites. It then tried 96 changes to the lowest. Another learned potential relaxed 144 more starts. DFT relaxed 5 of the proposed structures.", "known_errors": ["Against 9 binding energies of H, O and small molecules on Ru, Rh and Ir, derived from measurements, the mean absolute error was 0.33 eV (29% of the mean size) in rev-vdW-DF2, 0.49 (43%) in r²SCAN+rVV10, 0.33 (29%) in optB88-vdW and 0.29 (25%) in RPBE. In rev-vdW-DF2, all of them were too strong. RPBE's error is mostly that of NH₃ and two alkanes, which it binds too weakly or not at all. In rev-vdW-DF2, 7 differences between them of over 0.2 eV (0.61 on average) were 25% off, and 100% had the right sign. So rev-vdW-DF2 missed our pass mark (0.2 eV and 25%, with differences under 50% off and 85% right in sign). Trends between faces are barely tested. No measured case had a halogen, a precursor or a large ligand, or was on Mo or a compound.", "In all 26 whole reactions that were checked against tabulated enthalpies (of metal halides, carbonyls and RuO₄), all four methods put the way from the gaseous precursor to the film too far uphill, by a mean 1.6 to 1.9 eV a molecule (47% to 57% of the mean size). Their spread doesn't show this error, and how it's shared among the steps is unknown.", "A random 75 early fragments were searched again, about three times as hard and from another seed. In rev-vdW-DF2 that found a state over 0.1 eV lower (3% of a mean formation energy) in 6 of them, by at most 0.8 eV. The larger ones among them had had about 50 to 65 starts on PET-MAD, where later ones have 112."], "first_starts_that_became_something_else_on_PET-MAD": {"Al(Cp)* + I*": 40, "Al(cyclo[CCHCHCHCH])I* + H*": 3, "Al(cyclo[CCHCHCHCH])* + H* + I*": 1}, "formation_energy_eV": {"reaction": "Al(solid) + 5 CH4(g) + HI(g) → AlCpI* + 8 H2(g)", "rev-vdW-DF2": 3.13, "r²SCAN+rVV10": 3.75, "optB88-vdW": 2.98, "RPBE": 4.76, "range": "1.78 eV, 49% of their mean size (0.77 eV without RPBE)", "signs": "agree"}, "in_rev-vdW-DF2": {"bonded": "Al to 4 Al and 1 Ti; I to 1 Al", "bonds_to_the_slab_Å": {"Al1–Ti(s)": [2.57], "Al1–Al(s)": [2.79, 2.86, 2.89, 2.98], "I12–Al(s)": [2.79]}, "own_bonds_Å": {"Al1–C4": 2.12, "C2–C4": 1.44, "Al1–C6": 2.54, "C4–C6": 1.46, "C6–C8": 1.4, "C2–C10": 1.4, "C8–C10": 1.43, "Al1–I12": 2.9}, "bader_charge_e": -0.79, "bader_charges_e": {"Al1": 0.65, "C2": -0.13, "C4": -0.47, "C6": -0.14, "C8": -0.09, "C10": -0.14, "I12": -0.72}, "work_function_eV": {"clean": 4.29, "with_it": 4.24}, "d_band_centre_of_the_bonded_atoms_when_clean_eV": 1.13, "largest_move_of_a_slab_atom_Å": 0.19, "poses_and_their_eV_above_it_on_the_structures_mesh": [["Al to 4 Al and 1 Ti; I to 1 Al", 0.0], ["Al to 1 Al; I to 1 Al", 1.04]], "structure_Å": "Al1 0.00 0.00 1.34; C2 1.80 -1.67 2.80; H3 1.57 -2.74 2.78; C4 0.87 -0.64 3.17; H5 -0.03 -0.82 3.77; C6 1.63 0.60 3.20; H7 1.23 1.57 3.50; C8 2.94 0.32 2.80; H9 3.74 1.05 2.71; C10 3.05 -1.08 2.57; H11 3.96 -1.61 2.30; I12 -2.04 1.37 2.87; Ti(s) 0.09 -0.13 -1.22; Al(s) 2.20 -1.55 0.06; Al(s) -2.03 -1.55 -0.01; Al(s) 2.20 1.27 0.04; Al(s) -2.13 1.29 0.09"}, "run_times": ["a search for a fragment's poses with the learned potential PET-MAD (96 atoms): 1,572 s on 16 vCPUs (Intel Xeon).", "relaxations with a learned potential, and not DFT (96 atoms): 20 s on one shared H100.", "rev-vdW-DF2 relaxation of a slab, 6 runs (84 to 96 atoms): 24 to 974 s each on 16 vCPUs (AMD EPYC, Intel Xeon).", "rev-vdW-DF2 single point on a slab, with a search for lower electronic states, 3 runs (84 to 96 atoms): 22 to 1,554 s each on 16 vCPUs (AMD EPYC, Intel Xeon).", "r²SCAN+rVV10 single point on a slab, with a search for lower electronic states, 2 runs (84 to 96 atoms): 122 to 192 s each on 16 vCPUs (AMD EPYC).", "optB88-vdW single point on a slab, with a search for lower electronic states, 2 runs (84 to 96 atoms): 37 to 85 s each on 16 vCPUs (AMD EPYC).", "RPBE single point on a slab, with a search for lower electronic states, 2 runs (84 to 96 atoms): 27 to 94 s each on 16 vCPUs (AMD EPYC, Intel Xeon).", "rev-vdW-DF2 force constants of an adsorbate by finite differences in the DFT code, 2 runs (96 atoms): 943 to 1,453 s each on 16 vCPUs (Intel Xeon)."]}